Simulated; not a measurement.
{"formula": "SrAuScSe3", "space_group": "P2_1/m", "property": "relaxed structure and formation energy", "method": {"name": "r²SCAN", "program": "dft", "known_error": "On compounds other than oxides and halides in our tests, it missed measured formation enthalpies by 0.06 eV per atom and volumes by 1.6% on average. Its competing phases and elements may have used one too. Put on one zero, their energies agreed within 0.13 meV per atom in nine of ten, but about one magnetic run in fifty ended in another state."}, "notes": ["The hull is built from a list of measured and predicted phases of these elements, in the same method. Most of those were relaxed by a learned potential and then loosely by DFT, which in a few left the potential's cell as it was.", "In our tests the cohesive energies of 22 transition metals missed by 0.4 eV per atom on average, and a compound carries its elements' errors in proportion.", "A label such as Se1 counts that element's sites, in the structure's order.", "Our list of phases has no other structure of this formula, so none was compared."], "caution": "Some of these results are doubtful; see the notes after them.", "values": {"formation_energy_eV_per_atom": -1.58, "energy_above_hull_meV_per_atom": 66, "cohesive_energy_eV_per_atom": 4.38, "band_gap_eV": 0.05, "gap_is_direct": true, "least_direct_gap_eV": 0.05, "density_g_per_cm3": 6.48, "volume_Å3_per_atom": 24.2, "magnetic_order": "none", "formation_energy_with_spin_orbit_eV_per_atom": -1.578, "band_gap_with_spin_orbit_eV": 0.0, "states_at_fermi_level_with_spin_orbit_per_eV_per_atom": 0.006, "dimensions_of_bonding": 3, "is_polar": false, "nearest_neighbours_Å": {"Au–Se": 2.63, "Sc–Se": 2.73, "Sr–Se": 3.09}, "neighbours": {"Sr": "8 Se at 3.09 to 3.83 Å and 1 Au at 3.36 Å", "Au": "4 Se (3 at 2.63 and 1 at 3.22 Å), 2 Au at 2.87 Å, 2 Sc at 3.19 Å and 1 Sr at 3.36 Å [1 more Se at 3.82 Å]", "Sc": "6 Se at 2.73 to 2.77 Å and 2 Au at 3.19 Å [ScSe₆ octahedron, angles 82 to 103°]", "Se1": "1 Au at 2.63 Å, 2 Sc at 2.77 Å and 3 Sr (2 at 3.16 and 1 at 3.56 Å)", "Se2": "3 Sc (1 at 2.73 and 2 at 2.75 Å) and 2 Sr at 3.09 Å", "Se3": "3 Au (2 at 2.63 and 1 at 3.22 Å), 1 Sc at 2.74 Å and 3 Sr (2 at 3.21 and 1 at 3.83 Å)"}, "lowest_mixture_of_other_formulas": [{"formula": "SrSc2Se4", "space_group": "Pnma", "share_of_atoms": 0.583, "formation_energy_eV_per_atom": -2.106, "structure_is_by_analogy": true}, {"formula": "AuSe", "space_group": "C2/m", "share_of_atoms": 0.167, "formation_energy_eV_per_atom": -0.132, "structure_is_from": "the Materials Project"}, {"formula": "SrSe", "space_group": "Fm-3m", "share_of_atoms": 0.167, "formation_energy_eV_per_atom": -2.376, "structure_is_from": "the Materials Project"}, {"formula": "Au", "share_of_atoms": 0.083}], "energy_above_that_mixture_meV_per_atom": 66}, "structure": {"cell": {"a": 8.034, "b": 4.033, "c": 9.32, "beta": 105.9}, "sites": [["Sr", "2e", 0.2157, 0.25, 0.2563], ["Au", "2e", 0.1138, 0.25, 0.5823], ["Sc", "2e", 0.6787, 0.25, 0.166], ["Se", "2e", 0.0946, 0.25, 0.8595], ["Se", "2e", 0.5617, 0.25, 0.8623], ["Se", "2e", 0.6982, 0.25, 0.4644]], "relaxed_in": "r²SCAN", "before_relaxation": {"source": "a calculated one from the Open Quantum Materials Database", "space_group": "P2_1/m", "cell": {"a": 7.896, "b": 4.023, "c": 9.532, "beta": 106.09}, "sites": [["Sr", "2e", 0.224, 0.25, 0.2697], ["Au", "2e", 0.1125, 0.25, 0.5914], ["Sc", "2e", 0.6793, 0.25, 0.1654], ["Se", "2e", 0.0886, 0.25, 0.8589], ["Se", "2e", 0.5671, 0.25, 0.8667], ["Se", "2e", 0.6913, 0.25, 0.4591]]}}, "notes_on_the_results": {"notes": ["DFT reaches this structure both by itself and after a learned potential has taken the relaxation's first steps. No distortion of lower symmetry was looked for, except any that an order of spins or orbitals brings, so the crystal may be unstable against one.", "The values with spin–orbit coupling rest on a further run, with no atom moved. All the others leave it out. The states at the Fermi level that it has with the coupling are averaged over about 0.1 eV, and the mesh of k-points doesn't resolve so few.", "With a gap as narrow as this crystal's, r²SCAN can put the wrong valley lowest, as it does in Ge.", "Through its 8 Se, Sr shares faces with 2 Sr and 1 Sc, edges with 4 Sr, 3 Au and 3 Sc, and corners with 6 Au and 6 Sc. Through its 4 Se, Au shares edges with 3 Sr, 2 Au and 2 Sc, and corners with 6 Sr, 2 Au (Au–Se–Au 100°) and 1 Sc. Through its 6 Se, Sc shares a face with 1 Sr, edges with 3 Sr, 2 Au and 4 Sc, and corners with 6 Sr and 1 Au.", "The formation energy is relative to fcc Sr (ferromagnetic in r²SCAN, unlike the real metal; the moments lower that metal by about 8 meV per Sr atom), fcc Au, hcp Sc (ferromagnetic in r²SCAN, unlike the real metal; the moments lower that metal by about 40 meV per Sc atom) and trigonal Se.", "No lower state came from starting with parallel spins.", "The band gap is direct, at Γ.", "With spin–orbit coupling any gap is at most 0.03 eV.", "In r²SCAN, a gap as narrow as this crystal's is often half the real one, or less."]}, "run_times": {"relaxation_and_ground_state": ["The learned potential PET-MAD, first guess at the structure, which DFT may not use (12 atoms): 15 s on 4 vCPUs (AMD EPYC).", "r²SCAN single point, 5 runs (12 atoms): from 15 s (120 k-points, light settings) to 26 s (144 k-points) on 4 vCPUs (AMD EPYC), summing to 1.7 min.", "r²SCAN single point, 3 runs (12 atoms): from 10 s (120 k-points, spin-polarised, light settings) to 15 s (288 k-points) on 16 vCPUs (AMD EPYC), summing to 36 s.", "r²SCAN relaxation, 4 runs (12 atoms): from 9 s (48 k-points, 2 steps) to 27 s (144 k-points, 8 steps) on 16 vCPUs, summing to 73 s.", "r²SCAN relaxation (12 atoms, 36 k-points, 8 steps): 32 s on 4 vCPUs (AMD EPYC).", "r²SCAN single point with band energies, 2 runs (12 atoms, 160 k-points): 12 s (bands at 5 k-points) and 22 s (bands at 218 k-points) on 16 vCPUs (AMD EPYC).", "r²SCAN+SOC single point with band energies (12 atoms, 96 k-points, bands at 13 k-points): 26 s on 16 vCPUs (AMD EPYC).", "r²SCAN+SOC single point with density of states (12 atoms, 72 k-points, 576-point k-mesh for the density of states): 5.0 min on 16 vCPUs (AMD EPYC).", "Together these used 2.2 vCPU-hours."]}}